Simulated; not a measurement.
{"formula": "LaIr", "space_group": "Pnma", "property": "Bader charges", "method": {"name": "r²SCAN, with Bader's analysis of the density", "program": "our DFT code", "known_error": "In our tests on over 100 crystals, our DFT code's and VASP's mean charges of an element differed by 0.01 e in the median, and by about 0.3 e at most, in perchlorates, where our DFT code's match a calculation with all the electrons."}, "notes": ["A Bader charge is not an oxidation state: in a salt it's usually smaller, and in an alloy it also counts how the atoms share the space.", "Our own script averages the atoms' charges, and gives any maximum of the density on a bond between two like atoms of a non-metal or metalloid to those atoms.", "Electrons between the atoms, as in an electride, count as an atom's unless the density has a maximum there.", "The values leave out spin–orbit coupling."], "values": {"mean_charges_e": {"La": 1.4, "Ir": -1.4}, "mean_basin_volumes_Å3": {"La": 21.4, "Ir": 26.6}}, "structure": {"cell": {"a": 7.74, "b": 4.209, "c": 5.896}, "sites": [["La", "4c", 0.1775, 0.25, 0.1379], ["Ir", "4c", 0.0519, 0.25, 0.6436]], "relaxed_in": "r²SCAN", "starting_structure": "a calculated one from the Alexandria database"}, "ground_state": {"method": "r²SCAN", "program": "our DFT code", "energy_above_hull_meV_per_atom": 81, "magnetic_order": "none"}, "notes_on_the_results": {"notes": ["The remaining notes are on the crystal's structure and ground state.", "The crystal lies 81 meV per atom above another structure of this formula, one from Alexandria in space group P6_3/mmc."]}, "run_times": {"this_property": ["Our DFT code, r²SCAN single point with Bader charges (8 atoms, 450 k-points): 52 s on 4 vCPUs (Intel Xeon)."]}}